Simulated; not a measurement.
{"formula": "Ba6ZrS8", "space_group": "Fm-3m", "property": "relaxed structure and formation energy", "method": {"name": "r²SCAN+rVV10", "program": "dft", "known_error": "On compounds with a large volume per atom in our tests, it missed measured formation enthalpies by 0.06 eV per atom and volumes by 1.7% on average. Its competing phases and elements may have used any of our builds. Put on one zero, their energies agreed within 0.13 meV per atom in nine of ten, but about one magnetic run in fifty ended in another state."}, "notes": ["A learned potential took the relaxation's first steps, and DFT finished it. No distortion of lower symmetry was looked for, except any that an order of spins or orbitals brings, so the crystal may be unstable against one.", "The hull is built from a list of measured and predicted phases of these elements, in the same method. Most of those were relaxed by a learned potential and then loosely by DFT, which in a few left the potential's cell as it was.", "In our tests the cohesive energies of 22 transition metals missed by 0.4 eV per atom on average, and a compound carries its elements' errors in proportion.", "A label such as S1 counts that element's sites, in the structure's order.", "The formation energy is relative to bcc Ba, ω-Zr (lower in r²SCAN+rVV10 than its usual form) and orthorhombic S₈.", "Our list of phases has no other structure of this formula, so none was compared.", "The gap in r²SCAN+rVV10 is typically 20 to 30% too narrow, by our tests."], "values": {"formation_energy_eV_per_atom": -2.31, "energy_above_hull_meV_per_atom": 46, "cohesive_energy_eV_per_atom": 5.24, "band_gap_eV": 2.55, "gap_is_direct": true, "least_direct_gap_eV": 2.55, "density_g_per_cm3": 3.97, "volume_Å3_per_atom": 32.7, "magnetic_order": "none", "dimensions_of_bonding": 3, "is_polar": false, "nearest_neighbours_Å": {"Zr–S": 2.63, "Ba–S": 3.13}, "neighbours": {"Ba": "6 S (2 at 3.13 and 4 at 3.17 Å) [BaS₆ octahedron, angles 72 to 108°]", "Zr": "6 S at 2.63 Å [ZrS₆ octahedron]", "S1": "6 Ba at 3.13 Å", "S2": "1 Zr at 2.63 Å and 4 Ba at 3.17 Å"}, "lowest_mixture_of_other_formulas": [{"formula": "BaS", "space_group": "Fm-3m", "share_of_atoms": 0.533, "formation_energy_eV_per_atom": -2.448, "structure_is_from": "the Materials Project"}, {"formula": "Ba2ZrS4", "space_group": "I4/mmm", "share_of_atoms": 0.467, "formation_energy_eV_per_atom": -2.249, "structure_is_from": "the Materials Project"}], "energy_above_that_mixture_meV_per_atom": 46}, "structure": {"cell": {"a": 12.519}, "sites": [["Ba", "24d", 0, 0.25, 0.25], ["Zr", "4a", 0, 0, 0], ["S", "8c", 0.25, 0.25, 0.25], ["S", "24e", 0.2103, 0, 0]], "relaxed_in": "r²SCAN+rVV10", "before_relaxation": {"source": "a calculated one, made by putting other elements into a structure from the Materials Project or the Crystallography Open Database and relaxing it with the learned potential PET-OMat", "space_group": "Fm-3m", "cell": {"a": 12.647}, "sites": [["Ba", "24d", 0, 0.25, 0.25], ["Zr", "4a", 0, 0, 0], ["S", "8c", 0.25, 0.25, 0.25], ["S", "24e", 0.2094, 0, 0]]}}, "notes_on_the_results": {"notes": ["Through its 6 S, Ba shares edges with 8 Ba and 2 Zr, and corners with 6 Ba (Ba–S–Ba 162 to 180°). Through its 6 S, Zr shares edges with 12 Ba.", "No moments survive from a start with parallel spins.", "The band gap is direct, at Γ."]}, "run_times": {"relaxation_and_ground_state": ["The learned potential PET-MAD, first guess at the structure, which DFT may not use (15 atoms): 11 s on 4 vCPUs (Intel Xeon).", "r²SCAN+rVV10 single point (15 atoms, 3×3×3 k-mesh, spin-polarised): 19 s on 4 vCPUs (Intel Xeon Platinum 8375C).", "r²SCAN+rVV10 single point (15 atoms, 5×5×5 k-mesh): 3 s on one H100 GPU.", "r²SCAN+rVV10 relaxation (15 atoms, 3×3×3 k-mesh, 4 steps): 3 s on one H100 GPU.", "r²SCAN+rVV10 single point with band energies, 2 runs (15 atoms, 3×3×3 k-mesh): 10 s (bands at 5 k-points) and 12 s (bands at 22 k-points) on 4 vCPUs (Intel Xeon).", "Together these used 3.5 vCPU-minutes and 6 s of an H100."]}}